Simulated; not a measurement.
{"formula": "NOF", "space_group": "P2_12_12_1", "property": "refractive index and optical absorption", "method": {"name": "r²SCAN+rVV10 by independent particles, moved to HSE06's gap, without excitons, local fields, phonons or spin–orbit coupling", "program": "dft", "known_error": "In our tests on three crystals of molecules or rare-gas atoms the refractive index was 6 to 9% too high, partly because their relaxed cells are denser than the measured ones."}, "notes": ["Local fields, which are strong in a molecule or a molecular ion, would lower the index most along its bonds, and can halve the birefringence.", "The onsets rest on HSE06's gap, which is too narrow in such crystals, and leave out excitons, which lower a real edge and so take back much of that error, or reverse it. In our two tests, that gap lay 0.3 and 0.4 eV above the measured edge of absorption.", "Coordinates of k are in the reciprocal axes of the conventional cell.", "The remaining notes are on the crystal's structure and ground state.", "In a crystal of molecules, the gap in r²SCAN+rVV10 was typically 35 to 45% narrower than by G₀W₀ in our tests."], "structure": {"cell": {"a": 3.836, "b": 4.151, "c": 10.08}, "sites": [["N", "4a", 0.1823, -0.0133, 0.0904], ["O", "4a", 0.0866, 0.0499, 0.6543], ["F", "4a", 0.0078, 0.3507, 0.1233]], "relaxed_in": "r²SCAN+rVV10", "starting_structure": "a calculated one from the Materials Project"}, "values": {"refractive_index_at_long_wavelengths": 1.61, "electronic_permittivity": 2.58, "refractive_index_at_589_nm": 1.64, "refractive_index_at_589_nm_by_polarisation": {"along a": 1.67, "along b": 1.76, "along c": 1.47}, "birefringence_at_long_wavelengths": 0.267, "birefringence_at_589_nm": 0.292, "abbe_number": 28, "onset_of_direct_absorption_at_1_per_μm_eV": 5.15, "onset_above_band_gap_eV": 0.24, "onset_of_direct_absorption_at_10_per_μm_eV": 5.22, "direct_absorption_at_589_nm_per_μm": 0, "efficiency_of_an_ideal_solar_cell_0.5_μm_thick_by_direct_absorption_percent": 0.0}, "ground_state": {"method": "r²SCAN+rVV10", "program": "dft", "energy_above_hull_meV_per_atom": 0, "magnetic_order": "none"}, "notes_on_the_results": {"notes": ["Every transition is moved up by 1.48 eV, which makes the least direct gap 5.15 eV, as in HSE06. The band gap in HSE06 is 4.91 eV, and without phonons nothing is absorbed between the two.", "The transition across r²SCAN+rVV10's least direct gap, at a point near k = (0, 0.33, 0), is weak: its Kane energy 2|p|²/m is 0.10 eV, as a mean over polarisations (0.17 along a, 0.06 along b and 0.08 along c). That is summed over the 2 transitions within about 0.03 eV of the lowest. The first transition at that point whose mean Kane energy is 1 eV or more lies 2.08 eV higher. But absorption is strong just above that gap, so the transition across the least direct gap doesn't describe the edge.", "Up to 12 eV, the mean ε₂, smoothed by 0.1 eV, has peaks of 1.4 at 5.6 eV, 3.5 at 6.3 eV and 6.2 at 7.2 eV."]}, "run_times": {"this_property": ["HSE06 single point with band energies (12 atoms, 36 k-points, bands at 4 k-points): 12 s on 16 vCPUs (AMD EPYC).", "r²SCAN+rVV10 single point with independent-particle optics (12 atoms, 100 k-points, 50-point k-mesh for the optics, 72 bands, k·p interpolation between the k-points): 24 s on 4 vCPUs (AMD EPYC).", "r²SCAN+rVV10 single point with independent-particle optics (12 atoms, 100 k-points, 1 k-point for the optics, 21 empty bands): 18 s on 4 vCPUs (AMD EPYC).", "Together these used 6.0 vCPU-minutes."]}}